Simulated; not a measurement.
{"subject": "A step of wet etching: the Ge–Ge bond of GeF₃–GeH₃, attacked in water by peracetic acid, as an oxidant, with 3 further water molecules", "context": "The cluster is a free molecule that stands for one site of germanium, with no lattice to hold it. The etchant is met in mixtures of HF, H₂O₂ and acetic acid. Clusters and etchants are crossed systematically, so this needn't be a workable etch, and one step's rate isn't a film's etch rate.", "cluster_smiles": "[F][Ge:1]([F])([F])[GeH3:2]", "etchant_smiles": "[OH:3][O:4]C(C)=O", "numbered_atoms": "1 is the centre, 2 leaves it, and 3 or an atom like it attacks, and parts from 4. Protons on N, O, S and halogens are free to move, so the names are of the starting forms.", "total_charge": 0, "method": {"search": "A learned potential (OrbMol-v2), with a correction for the solvent that we fitted to DFT, searched at random for the complexes, intermediates and saddles, with protons passing directly or by way of the other molecules. It kept only paths on which the named etchant breaks the named bond, though a water may bind the centre too, and which leave the cluster's other bonds whole. So an attack by another of the molecules, on another bond or on a capping group may be faster. Most of that search ran on a quicker network that we taught to copy the potential, which then refined the lowest. A further search sought only a 1,2-shift, in which the oxidant's O binds one end of the bond, and the other end moves on to it as the oxidant splits. All structures are closed shells, so no path by way of radicals, or of the solid's own electrons and holes, was searched.", "structures_and_vibrations": "B3LYP-D4 in PySCF, in a C-PCM continuum of water with SMD's radii (but at least 2 Å for metals), then converged the lowest candidates, followed each saddle downhill to both its ends by relaxations in short steps, and gave the vibrations, by differences of its forces. Its basis is def2-SVP on H to F, and def2-TZVP on heavier atoms without the main groups' f functions, with diffuse functions on N, chalcogens and halogens. Every structure, vibration and energy here is from DFT or beyond. ", "energies": "Final energies are single points by PySCF, in the def2-TZVPD basis with density fitting, in SMD's continuum of water at 25 °C, with SMD18's radii for Br and I and at least 2 Å for each metal. Elements past Kr have def2's scalar-relativistic core potentials, and there is no other relativity, no spin–orbit coupling and no counterpoise correction. The second continuum is C-PCM, with 1.2 times the van der Waals radii (1.32 Å for H, and at least 2.4 Å for metals) and no surface tensions. The values in a vacuum are on the same structures. There most ions with two or more negative charges don't bind their last electrons, which only the basis holds in. CCSD(T) is a composite estimate of its basis limit in a vacuum, with ωB97M-V's solvation energy added: Hartree–Fock in quadruple zeta, MP2's correlation extrapolated from triple and quadruple zeta (both by PySCF), and Psi4's DLPNO-CCSD(T) less its local MP2 in triple zeta, with its normal cut-offs, but for a tight one on pairs and looser ones on triples. The bases are jun-cc-pV(n+d)Z for H, B to F and Al to Cl, cc-pwCVnZ for the d block, and aug-cc-pwCVnZ less its highest diffuse shell for the heavier p block, with core potentials from Cu on. The d block's outer cores and the heavier p block's d shells are correlated, and other cores are frozen. On 14 small reactions of ours, the local approximation was 0.014 eV (0.6% of their mean size) from canonical CCSD(T) on average, and at most 0.04 eV (3%), and bound every complex a little too weakly.", "charges_and_bond_orders": "Charges, Wiberg's bond orders (both in intrinsic atomic orbitals) and frontier levels are ωB97M-V's in SMD. Atoms are numbered by their lines in that point's own structure, and angles are in degrees.", "free_energies": "A free energy adds to each method's energy the zero-point and thermal terms of a rigid rotor and harmonic oscillator, with Grimme's free-rotor entropy for soft modes, at 1 mol/L. Each state is the lowest arrangement that was found for it, with no symmetry number or entropy of conformers, so values are for one bond. Changes of conformer and of hydrogen bonds, the moves of protons away from an intermediate's centre or within the reactants' and products' complexes, and a metal's uptake of water are all taken to be fast.", "barriers_and_rates": "The barrier is the largest rise in free energy along the path, from the separate reactants, their complex, or any intermediate that is reached before that rise's top. B3LYP-D4, with estimated thermal terms, judges which minima off the path are so reached. But where such a minimum seemed deep enough to raise the barrier, and its way in lay within about 30 kJ/mol of that top, ωB97M-V at 25 °C settles it for all methods. Every method's barrier is along the path that is lowest by ωB97M-V, which needn't be its own lowest. Rates are Eyring's, with no tunnelling or recrossing. The continuum is that of pure water at 25 °C at every temperature, which is a rough stand-in for a hot or concentrated bath, and its own entropy is counted in the energy. Bringing molecules together costs a gas's entropy here, so a barrier from the separate reactants probably grows too fast with temperature, by roughly 15 kJ/mol in 100 K, and these rates give no reliable activation energy."}, "known_errors": "These calculations missed their check against measurements, in every method. On 31 measured rates of molecules in water, ωB97M-V's barriers are 13 kJ/mol (17%) off on average, which is over a hundredfold in rate. It orders 49 of 53 clearly different pairs of molecules' rates rightly, but its differences are about as far off as the measured ones are large. Against 19 etch rates of Si, Ge and their compounds, each taken as one site's barrier, it's 27 kJ/mol (30%) off, and orders only 16 of 21 clear pairs rightly, so it doesn't predict selectivities. Its 22 activation energies are 30 kJ/mol (51%) too low on average. No molecule tested an oxidation, fluoride's attack on Si, or any bond of Si or Ge but Si–O, and nothing tested HfO₂, ZrO₂, a low-k film or any III–V compound but AlN. For bonds of Ge, ωB97M-V rightly makes SiGe slower than Si in TMAH, but with a barrier 40 kJ/mol (46%) too high. That of Ge in H₂O₂ is 57 (83%) too high, which wrongly makes it slower than Si there, though it really etches far faster. In our oxidations by peroxides, ωB97M-V is on average 14 kJ/mol (about 12% of the barrier) above CCSD(T) at 100 highest saddles whose O–O is over 1.7 Å, by up to 49, but on average level with it at 292 shorter ones. So a barrier with a long O–O is probably too high, and its choice between two mechanisms with unlike O–O lengths is unreliable. The products' complex is the lowest oxidised form that was found, which may lie further steps beyond the last saddle. In our own tests, three new searches in place of the one, with an earlier and less thorough way of following them up, moved 102 barriers by 4 kJ/mol (6%) on average, 13 of them by over 10, and by at most 26. Converging and vibrating the structures again in a triple-zeta basis on every atom moved 21 smaller cases' barriers by 1.2 kJ/mol (1.4%) on average, and by at most 4. The forces leave out the grid's response. Adding it, on a finer grid, moved 34 structures' free energies by 0.3 kJ/mol on average (0.4% of a typical barrier), and by at most 3.", "separate_reactants": {"about": "The zero of every level is the cluster alone at 1 mol/L, and the etchant together with its waters at 1 mol/L, each in the continuum.", "cluster": {"centre": "Ge2", "centre's_charge": 1.5, "centre's_neighbours": [{"atoms": "Ge2–Ge5", "group": "GeH₃, which leaves", "length_ang": 2.462, "bond_order": 0.89, "charge": 0.37}, {"atoms": "Ge2–F1", "group": "F", "length_ang": 1.772, "bond_order": 0.64, "charge": -0.58, "hydrogen_bonds_accepted": 0, "angle_from_the_leaving_atom": 118}, {"atoms": "Ge2–F3", "group": "F", "length_ang": 1.772, "bond_order": 0.64, "charge": -0.58, "hydrogen_bonds_accepted": 0, "angle_from_the_leaving_atom": 118}, {"atoms": "Ge2–F4", "group": "F", "length_ang": 1.772, "bond_order": 0.64, "charge": -0.58, "hydrogen_bonds_accepted": 0, "angle_from_the_leaving_atom": 118}], "highest_filled_eV": -11.24, "lowest_empty_eV": 0.566}, "etchant_with_its_waters": {"molecules": "C₂H₄O₃ + 3 H₂O", "highest_filled_eV": -11.032}}, "mechanism": "oxidation in several steps", "lowest_path_found": [{"point": "the reactants' complex", "molecules": "Ge₂H₃F₃ + C₂H₄O₃ + 3 H₂O", "free_energy_at_25_C_kJ_per_mol": {"ωB97M-V": 26.1, "PBE0-D3(BJ)": 30.2, "r²SCAN-D4": 24.2, "LC-ωPBE-D3(BJ)": 30.0, "ωB97M-V in C-PCM": 26.4}, "energy_without_thermal_terms_by_ωB97M-V_kJ_per_mol": -29.6, "centre": "Ge2", "centre's_charge": 1.46, "centre's_neighbours": [{"atoms": "Ge2–Ge5", "group": "GeH₃, which leaves", "length_ang": 2.459, "bond_order": 0.89, "charge": 0.36}, {"atoms": "Ge2–F1", "group": "F", "length_ang": 1.789, "bond_order": 0.61, "charge": -0.59, "hydrogen_bonds_accepted": 0, "angle_from_the_leaving_atom": 111}, {"atoms": "Ge2–F3", "group": "F", "length_ang": 1.769, "bond_order": 0.64, "charge": -0.57, "hydrogen_bonds_accepted": 0, "angle_from_the_leaving_atom": 124}, {"atoms": "Ge2–F4", "group": "F", "length_ang": 1.783, "bond_order": 0.61, "charge": -0.56, "hydrogen_bonds_accepted": 1, "angle_from_the_leaving_atom": 121}]}, {"point": "saddle 1", "what": "Between the two ends of its descents, Ge5–O12 forms, Ge2–Ge5 breaks and H24 moves from O12 to O13.", "unstable_mode_per_cm": "33i", "that_mode_mostly_changes": ["Ge5–O12"], "free_energy_at_25_C_kJ_per_mol": {"ωB97M-V": 32.9, "PBE0-D3(BJ)": 35.3, "r²SCAN-D4": 35.6, "LC-ωPBE-D3(BJ)": 34.5, "ωB97M-V in C-PCM": 50.2}, "energy_without_thermal_terms_by_ωB97M-V_kJ_per_mol": -18.8, "centre": "Ge2", "centre's_charge": 1.48, "centre's_neighbours": [{"atoms": "Ge2–Ge5", "group": "GeH₃, which leaves", "length_ang": 2.471, "bond_order": 0.87, "charge": 0.37}, {"atoms": "Ge2–F1", "group": "F", "length_ang": 1.769, "bond_order": 0.65, "charge": -0.57, "hydrogen_bonds_accepted": 0, "angle_from_the_leaving_atom": 122}, {"atoms": "Ge2–F3", "group": "F", "length_ang": 1.773, "bond_order": 0.64, "charge": -0.57, "hydrogen_bonds_accepted": 0, "angle_from_the_leaving_atom": 118}, {"atoms": "Ge2–F4", "group": "F", "length_ang": 1.788, "bond_order": 0.6, "charge": -0.56, "hydrogen_bonds_accepted": 1, "angle_from_the_leaving_atom": 115}], "other_changing_bonds": [{"atoms": "Ge5–O12", "length_ang": 3.392, "bond_order": 0}]}, {"point": "intermediate 1", "what": "an intermediate with the bond broken and nothing in its place", "molecules": "C₂H₄O₃ + GeF₃⁻ + GeH₄O + H₃O⁺ + H₂O", "free_energy_at_25_C_kJ_per_mol": {"ωB97M-V": 10.0, "PBE0-D3(BJ)": 23.7, "r²SCAN-D4": 16.6, "LC-ωPBE-D3(BJ)": 34.4, "ωB97M-V in C-PCM": 9.4}, "energy_without_thermal_terms_by_ωB97M-V_kJ_per_mol": -48.0, "centre": "Ge2", "centre's_charge": 1.02, "centre's_neighbours": [{"atoms": "Ge2–Ge5", "group": "GeH₃(O), which leaves", "length_ang": 6.822, "bond_order": 0, "charge": 0.83}, {"atoms": "Ge2–F1", "group": "F", "length_ang": 1.893, "bond_order": 0.54, "charge": -0.59, "hydrogen_bonds_accepted": 1, "angle_from_the_leaving_atom": 51}, {"atoms": "Ge2–F3", "group": "F", "length_ang": 1.881, "bond_order": 0.56, "charge": -0.6, "hydrogen_bonds_accepted": 1, "angle_from_the_leaving_atom": 72}, {"atoms": "Ge2–F4", "group": "F", "length_ang": 1.902, "bond_order": 0.53, "charge": -0.59, "hydrogen_bonds_accepted": 1, "angle_from_the_leaving_atom": 46}]}, {"point": "saddle 2", "what": "Between the two ends of its descents, H22 moves from O13 to O11.", "unstable_mode_per_cm": "230i", "that_mode_mostly_changes": ["O13–H22", "O11–H22"], "free_energy_at_25_C_kJ_per_mol": {"ωB97M-V": 11.0, "PBE0-D3(BJ)": 22.1, "r²SCAN-D4": 15.7, "LC-ωPBE-D3(BJ)": 34.4, "ωB97M-V in C-PCM": 15.1}, "energy_without_thermal_terms_by_ωB97M-V_kJ_per_mol": -44.8, "note": "By ωB97M-V, with the thermal terms, it lies under a neighbouring minimum, and so is no barrier from that side.", "centre": "Ge2", "centre's_charge": 1.01, "centre's_neighbours": [{"atoms": "Ge2–Ge5", "group": "GeH₃(O), which leaves", "length_ang": 6.885, "bond_order": 0, "charge": 0.83}, {"atoms": "Ge2–F1", "group": "F", "length_ang": 1.904, "bond_order": 0.53, "charge": -0.58, "hydrogen_bonds_accepted": 1, "angle_from_the_leaving_atom": 51}, {"atoms": "Ge2–F3", "group": "F", "length_ang": 1.879, "bond_order": 0.56, "charge": -0.6, "hydrogen_bonds_accepted": 1, "angle_from_the_leaving_atom": 73}, {"atoms": "Ge2–F4", "group": "F", "length_ang": 1.887, "bond_order": 0.55, "charge": -0.6, "hydrogen_bonds_accepted": 1, "angle_from_the_leaving_atom": 46}], "other_changing_bonds": [{"atoms": "O11–H22", "length_ang": 1.138, "bond_order": 0.49}, {"atoms": "O13–H22", "length_ang": 1.291, "bond_order": 0.35}]}, {"point": "intermediate 2", "what": "an intermediate with the bond broken and nothing in its place", "molecules": "C₂H₄O₃ + GeF₃⁻ + GeH₅O⁺ + 2 H₂O", "free_energy_at_25_C_kJ_per_mol": {"ωB97M-V": 11.7, "PBE0-D3(BJ)": 23.5, "r²SCAN-D4": 17.4, "LC-ωPBE-D3(BJ)": 35.5, "ωB97M-V in C-PCM": 16.6}, "energy_without_thermal_terms_by_ωB97M-V_kJ_per_mol": -45.2, "centre": "Ge2", "centre's_charge": 1.01, "centre's_neighbours": [{"atoms": "Ge2–Ge5", "group": "GeH₃(O), which leaves", "length_ang": 6.882, "bond_order": 0, "charge": 0.83}, {"atoms": "Ge2–F1", "group": "F", "length_ang": 1.905, "bond_order": 0.52, "charge": -0.58, "hydrogen_bonds_accepted": 1, "angle_from_the_leaving_atom": 51}, {"atoms": "Ge2–F3", "group": "F", "length_ang": 1.878, "bond_order": 0.56, "charge": -0.6, "hydrogen_bonds_accepted": 1, "angle_from_the_leaving_atom": 72}, {"atoms": "Ge2–F4", "group": "F", "length_ang": 1.886, "bond_order": 0.56, "charge": -0.6, "hydrogen_bonds_accepted": 1, "angle_from_the_leaving_atom": 47}]}, {"point": "held point 1", "what": "No lower saddle was found for this part, in which Ge5–O12 forms. In its place this is the structure relaxed with Ge5–O12 held apart, from which DFT falls to the bonded side when it's let go.", "force_left_on_that_bond_eV_per_ang": 0.07, "free_energy_at_25_C_kJ_per_mol": {"ωB97M-V": 11.9, "PBE0-D3(BJ)": 28.0, "r²SCAN-D4": 23.7, "LC-ωPBE-D3(BJ)": 34.6, "ωB97M-V in C-PCM": 25.4}, "energy_without_thermal_terms_by_ωB97M-V_kJ_per_mol": -40.5, "centre": "Ge2", "centre's_charge": 1.02, "centre's_neighbours": [{"atoms": "Ge2–Ge5", "group": "GeH₃(O), which leaves", "length_ang": 4.979, "bond_order": 0, "charge": 0.82}, {"atoms": "Ge2–F1", "group": "F", "length_ang": 1.904, "bond_order": 0.53, "charge": -0.58, "hydrogen_bonds_accepted": 1, "angle_from_the_leaving_atom": 44}, {"atoms": "Ge2–F3", "group": "F", "length_ang": 1.893, "bond_order": 0.54, "charge": -0.59, "hydrogen_bonds_accepted": 1, "angle_from_the_leaving_atom": 49}, {"atoms": "Ge2–F4", "group": "F", "length_ang": 1.882, "bond_order": 0.56, "charge": -0.6, "hydrogen_bonds_accepted": 1, "angle_from_the_leaving_atom": 82}], "other_changing_bonds": [{"atoms": "Ge5–O12", "length_ang": 3.458, "bond_order": 0}]}, {"point": "intermediate 3", "what": "an intermediate with the bond broken and nothing in its place", "molecules": "C₂H₄O₃ + GeF₃⁻ + GeH₇O₂⁺ + H₂O", "free_energy_at_25_C_kJ_per_mol": {"ωB97M-V": 4.5, "PBE0-D3(BJ)": 23.9, "r²SCAN-D4": 18.3, "LC-ωPBE-D3(BJ)": 31.2, "ωB97M-V in C-PCM": 9.9}, "energy_without_thermal_terms_by_ωB97M-V_kJ_per_mol": -59.9, "centre": "Ge2", "centre's_charge": 1.01, "centre's_neighbours": [{"atoms": "Ge2–Ge5", "group": "GeH₃(O)(O), which leaves", "length_ang": 5.082, "bond_order": 0, "charge": 0.79}, {"atoms": "Ge2–F1", "group": "F", "length_ang": 1.896, "bond_order": 0.54, "charge": -0.59, "hydrogen_bonds_accepted": 1, "angle_from_the_leaving_atom": 43}, {"atoms": "Ge2–F3", "group": "F", "length_ang": 1.893, "bond_order": 0.54, "charge": -0.59, "hydrogen_bonds_accepted": 1, "angle_from_the_leaving_atom": 49}, {"atoms": "Ge2–F4", "group": "F", "length_ang": 1.88, "bond_order": 0.56, "charge": -0.6, "hydrogen_bonds_accepted": 1, "angle_from_the_leaving_atom": 82}]}, {"point": "saddle 3", "what": "Between the two ends of its descents, Ge2–O6 forms, Ge5–O12 breaks, O6–O7 breaks and H17 moves from O13 to O10.", "unstable_mode_per_cm": "462i", "that_mode_mostly_changes": ["O6–O7", "Ge2–O6"], "free_energy_at_25_C_kJ_per_mol": {"ωB97M-V": 78.0, "PBE0-D3(BJ)": 77.6, "r²SCAN-D4": 43.6, "LC-ωPBE-D3(BJ)": 113.9, "ωB97M-V in C-PCM": 79.1}, "energy_without_thermal_terms_by_ωB97M-V_kJ_per_mol": 27.4, "centre": "Ge2", "centre's_charge": 1.1, "centre's_neighbours": [{"atoms": "Ge2–Ge5", "group": "GeH₃(O)(O), which leaves", "length_ang": 4.377, "bond_order": 0, "charge": 0.79}, {"atoms": "Ge2–F1", "group": "F", "length_ang": 1.85, "bond_order": 0.56, "charge": -0.63, "hydrogen_bonds_accepted": 0, "angle_from_the_leaving_atom": 125}, {"atoms": "Ge2–F3", "group": "F", "length_ang": 1.837, "bond_order": 0.59, "charge": -0.63, "hydrogen_bonds_accepted": 0, "angle_from_the_leaving_atom": 131}, {"atoms": "Ge2–F4", "group": "F", "length_ang": 1.885, "bond_order": 0.51, "charge": -0.59, "hydrogen_bonds_accepted": 1, "angle_from_the_leaving_atom": 60}, {"atoms": "Ge2–O6", "group": "OH(O)", "length_ang": 2.335, "bond_order": 0.34, "charge": -0.41, "hydrogen_bonds_accepted": 0, "angle_from_the_leaving_atom": 58}], "other_changing_bonds": [{"atoms": "Ge5–O12", "length_ang": 2.315, "bond_order": 0.24}, {"atoms": "O6–O7", "length_ang": 1.657, "bond_order": 0.71}]}, {"point": "the products' complex", "molecules": "Ge₂C₂H₉O₄F₃ + 2 H₂O", "free_energy_at_25_C_kJ_per_mol": {"ωB97M-V": -376.3, "PBE0-D3(BJ)": -355.2, "r²SCAN-D4": -377.4, "LC-ωPBE-D3(BJ)": -377.2, "ωB97M-V in C-PCM": -367.2}, "energy_without_thermal_terms_by_ωB97M-V_kJ_per_mol": -450.3, "centre": "Ge2", "centre's_charge": 1.82, "centre's_neighbours": [{"atoms": "Ge2–Ge5", "group": "GeH₃(O), which leaves", "length_ang": 3.395, "bond_order": 0, "charge": 0.83}, {"atoms": "Ge2–F1", "group": "F", "length_ang": 1.81, "bond_order": 0.54, "charge": -0.61, "hydrogen_bonds_accepted": 0}, {"atoms": "Ge2–F3", "group": "F", "length_ang": 1.805, "bond_order": 0.55, "charge": -0.61, "hydrogen_bonds_accepted": 0}, {"atoms": "Ge2–F4", "group": "F", "length_ang": 1.8, "bond_order": 0.55, "charge": -0.61, "hydrogen_bonds_accepted": 0}, {"atoms": "Ge2–O6", "group": "OH₂", "length_ang": 1.96, "bond_order": 0.45, "charge": -0.69, "hydrogen_bonds_accepted": 0}, {"atoms": "Ge2–O10", "group": "O(C)", "length_ang": 1.923, "bond_order": 0.5, "charge": -0.62, "hydrogen_bonds_accepted": 0}, {"atoms": "Ge2–O11", "group": "OH(Ge)", "length_ang": 1.937, "bond_order": 0.47, "charge": -0.77, "hydrogen_bonds_accepted": 0}], "imaginary_modes_counted_as_real_per_cm": ["29i"]}], "barrier": {"at_25_C_kJ_per_mol": {"ωB97M-V": 78.0, "PBE0-D3(BJ)": 77.6, "r²SCAN-D4": 43.6, "LC-ωPBE-D3(BJ)": 113.9, "ωB97M-V in C-PCM": 79.1}, "range_over_the_methods_kJ_per_mol": 70.3, "that_range_as_percent_of_ωB97M-V's_barrier": 90, "by_ωB97M-V_it_runs": "from the separate reactants to saddle 3", "its_parts_by_ωB97M-V_kJ_per_mol": {"energy_in_a_vacuum": 127.6, "the_continuum": -100.2, "zero_point_energy": 1.4, "thermal_enthalpy": 4.0, "minus_T_times_entropy": 45.1}, "the_same_rise_by_the_structures'_B3LYP-D4_kJ_per_mol": 43.5}, "rates": [{"celsius": 25, "barrier_by_ωB97M-V_kJ_per_mol": 78.0, "log10_of_the_rate_per_second_with_1_mol_per_L_of_etchant": {"ωB97M-V": -0.9, "PBE0-D3(BJ)": -0.8, "r²SCAN-D4": 5.2, "LC-ωPBE-D3(BJ)": -7.2, "ωB97M-V in C-PCM": -1.1}, "log10_of_the_dilute_rate_constant_from_the_separate_reactants_by_ωB97M-V_L_per_mol_s": -0.9}, {"celsius": 80, "barrier_by_ωB97M-V_kJ_per_mol": 87.2, "log10_of_the_rate_per_second_with_1_mol_per_L_of_etchant": {"ωB97M-V": 0.0, "PBE0-D3(BJ)": 0.0, "r²SCAN-D4": 5.0, "LC-ωPBE-D3(BJ)": -5.4, "ωB97M-V in C-PCM": -0.2}}], "another_path": {"mechanism": "oxidation in several steps", "points": ["the reactants' complex", "saddle 1", "intermediate 1", {"point": "saddle 4", "what": "Between the two ends of its descents, Ge2–O6 forms, O6–O7 breaks and H26 moves from O13 to O10.", "unstable_mode_per_cm": "467i", "that_mode_mostly_changes": ["O6–O7", "Ge2–O6"], "free_energy_at_25_C_kJ_per_mol": {"ωB97M-V": 82.4, "PBE0-D3(BJ)": 71.9, "r²SCAN-D4": 37.9, "LC-ωPBE-D3(BJ)": 114.0, "ωB97M-V in C-PCM": 81.6}, "energy_without_thermal_terms_by_ωB97M-V_kJ_per_mol": 29.0, "centre": "Ge2", "centre's_charge": 1.1, "centre's_neighbours": [{"atoms": "Ge2–Ge5", "group": "GeH₃(O), which leaves", "length_ang": 4.248, "bond_order": 0, "charge": 0.83}, {"atoms": "Ge2–F1", "group": "F", "length_ang": 1.848, "bond_order": 0.56, "charge": -0.63, "hydrogen_bonds_accepted": 0, "angle_from_the_leaving_atom": 83}, {"atoms": "Ge2–F3", "group": "F", "length_ang": 1.836, "bond_order": 0.59, "charge": -0.63, "hydrogen_bonds_accepted": 0, "angle_from_the_leaving_atom": 166}, {"atoms": "Ge2–F4", "group": "F", "length_ang": 1.89, "bond_order": 0.51, "charge": -0.59, "hydrogen_bonds_accepted": 1, "angle_from_the_leaving_atom": 74}, {"atoms": "Ge2–O6", "group": "OH(O)", "length_ang": 2.329, "bond_order": 0.34, "charge": -0.41, "hydrogen_bonds_accepted": 0, "angle_from_the_leaving_atom": 92}], "other_changing_bonds": [{"atoms": "O6–O7", "length_ang": 1.655, "bond_order": 0.71}]}, "the products' complex"], "barrier_at_25_C_kJ_per_mol": {"ωB97M-V": 82.4, "PBE0-D3(BJ)": 71.9, "r²SCAN-D4": 37.9, "LC-ωPBE-D3(BJ)": 114.0, "ωB97M-V in C-PCM": 81.6}}, "net_reaction": {"about": "That bond's reaction with the neutral reagent, between separate molecules in the continuum with no explicit water, each at 1 mol/L but for water, which is pure. The path's own products may differ from these, as by taking up water. Against eight measured equilibria, ωB97M-V's net reactions are 28 kJ/mol (109%) too favourable for the four in which HF replaces a borate's OH, and 6 (47%) off on average for the rest.", "smiles": "CC(=O)OO + [F][Ge]([F])([F])[GeH3] >> CC(=O)O + [F][Ge]([F])([F])[O][GeH3]", "free_energy_at_25_C_kJ_per_mol": {"ωB97M-V": -331.4, "PBE0-D3(BJ)": -317.1, "r²SCAN-D4": -321.0, "LC-ωPBE-D3(BJ)": -336.0, "CCSD(T)": -341.5, "ωB97M-V in C-PCM": -336.0}, "energy_without_thermal_terms_by_ωB97M-V_kJ_per_mol": -336.1}, "other_saddles_or_held_points": {"about": "These are the structures' own B3LYP-D4 energies, with no thermal terms, above the reactants' complex. None is on the paths above.", "list": [{"between": ["intermediate 1", "an intermediate with the bond whole"], "is_a_saddle": true, "energy_kJ_per_mol": 8.2, "changing_bonds_ang": ["Ge–Ge 3.23", "O–H 1.16", "O–H 1.26"]}, {"between": ["the products' complex", "intermediate 2"], "is_a_saddle": true, "energy_kJ_per_mol": 13.5, "changing_bonds_ang": ["Ge–O 2.34", "O–O 1.66"]}, {"between": ["the reactants' complex", "an intermediate with the bond whole"], "is_a_saddle": false, "energy_kJ_per_mol": 14.8, "changing_bonds_ang": ["Ge–O 3.46"]}, {"between": ["the products' complex", "an adduct"], "is_a_saddle": true, "energy_kJ_per_mol": 52.0, "changing_bonds_ang": ["Ge–Ge 2.57", "Ge–O 2.58", "O–O 1.73"]}, {"between": ["the products' complex", "an adduct"], "is_a_saddle": true, "energy_kJ_per_mol": 56.4, "changing_bonds_ang": ["Ge–Ge 2.57", "Ge–O 2.63", "O–O 1.74"]}, {"between": ["the products' complex", "an adduct"], "is_a_saddle": true, "energy_kJ_per_mol": 58.1, "changing_bonds_ang": ["Ge–Ge 2.59", "Ge–O 3.24", "Ge–O 2.43", "O–O 1.71", "O–H 1.56", "O–H 1.02"]}]}, "starts_in_the_search": 13043, "doubts": ["Some of these results are doubtful; see the notes after them."], "series": ["Ge–GeH₃, with F or GeH₃ on the centre, in which what changes is the number of GeH₃ groups on the centre", "Ge–GeH₃, with H or F on the centre, in which what changes is the number of F groups on the centre", "Ge–GeH₃, with OH or F on the centre, in which what changes is the number of F groups on the centre", "MF₃–M′H₃, in which what changes is the elements M and M′", "GeF₃–GeH₃ with each etchant"], "structures_ang": {"the separate cluster": ["F 1.887 1.562 -0.056", "Ge 0.202 1.030 0.080", "F -0.548 2.131 -1.088", "F -0.244 1.844 1.590", "Ge -0.272 -1.377 -0.111", "H 0.191 -1.728 -1.524", "H 0.566 -1.997 1.006", "H -1.783 -1.465 0.104"], "the reactants' complex": ["F 1.250 0.499 -4.352", "Ge 0.868 0.604 -2.608", "F 0.013 2.151 -2.677", "F -0.478 -0.566 -2.632", "Ge 2.864 0.186 -1.235", "O -0.316 0.661 -0.232", "O 0.138 1.341 0.933", "C 0.625 0.489 1.868", "C 1.202 1.252 3.018", "O 0.607 -0.717 1.744", "O -2.871 0.662 0.029", "O -0.482 -2.358 -0.316", "O -3.162 -2.022 0.192", "H 4.021 0.369 -2.218", "H 2.671 -1.253 -0.759", "H 2.814 1.231 -0.123", "H -1.337 0.699 -0.144", "H 0.824 2.282 3.059", "H 2.296 1.278 2.883", "H 0.980 0.717 3.951", "H -3.323 0.976 -0.770", "H -3.079 -0.310 0.091", "H -0.450 -1.880 -1.163", "H -0.103 -1.719 0.325", "H -2.204 -2.235 0.053", "H -3.368 -2.338 1.085"], "saddle 1": ["F -3.195 -1.010 -1.195", "Ge -2.273 -1.576 0.204", "F -3.422 -2.763 0.847", "F -2.615 -0.233 1.335", "Ge 0.107 -2.218 0.036", "O -0.214 2.863 0.510", "O -0.868 2.193 -0.571", "C -0.006 1.652 -1.466", "C -0.754 1.040 -2.610", "O 1.199 1.665 -1.327", "O -0.299 0.958 2.360", "O 3.442 -1.775 0.469", "O 2.274 0.647 1.154", "H 0.523 -2.177 1.502", "H 0.060 -3.616 -0.579", "H 0.696 -1.140 -0.861", "H -0.260 2.174 1.242", "H -1.818 1.304 -2.597", "H -0.286 1.370 -3.548", "H -0.644 -0.052 -2.535", "H -1.123 0.471 2.167", "H -0.382 1.265 3.276", "H 3.409 -1.803 -0.498", "H 3.004 -0.923 0.706", "H 1.437 0.600 1.658", "H 2.008 1.083 0.321"], "intermediate 1": ["F 0.153 -1.745 2.522", "Ge 1.814 -2.637 2.696", "F 2.744 -1.026 2.424", "F 1.818 -3.031 0.836", "Ge -0.840 0.394 -2.808", "O -0.738 -0.613 0.356", "O -1.800 0.195 0.866", "C -1.436 1.483 1.066", "C -2.619 2.304 1.475", "O -0.304 1.893 0.911", "O 0.062 -1.214 -2.652", "O 2.158 0.688 0.423", "O 2.054 -1.319 -1.085", "H -0.937 0.664 -4.316", "H 0.028 1.415 -2.069", "H -2.205 0.173 -2.151", "H 2.076 -0.430 -0.525", "H -2.317 2.979 2.288", "H -2.917 2.917 0.609", "H -3.466 1.679 1.783", "H 0.272 -1.601 -3.517", "H 1.236 -1.296 -1.720", "H 1.250 1.036 0.574", "H 2.382 0.187 1.240", "H 1.924 -2.042 -0.407", "H -0.391 -1.053 1.182"], "saddle 2": ["F 0.010 -1.548 2.498", "Ge 1.568 -2.577 2.871", "F 2.643 -1.044 2.709", "F 1.784 -3.004 1.045", "Ge -0.215 0.551 -2.998", "O -1.368 -1.106 0.382", "O -2.246 -0.038 0.731", "C -1.686 1.197 0.610", "C -2.719 2.253 0.846", "O -0.523 1.374 0.327", "O 0.046 -0.962 -1.908", "O 2.254 0.772 0.718", "O 2.254 -1.295 -0.955", "H -1.664 0.944 -2.712", "H 0.034 -0.005 -4.400", "H 0.830 1.567 -2.534", "H 2.355 -0.467 -0.397", "H -2.258 3.086 1.393", "H -3.049 2.620 -0.139", "H -3.589 1.862 1.389", "H -0.533 -0.960 -1.099", "H 1.096 -1.130 -1.503", "H 1.298 0.966 0.675", "H 2.368 0.215 1.518", "H 2.129 -2.006 -0.280", "H -0.821 -1.263 1.212"], "intermediate 2": ["F 0.003 -1.534 2.496", "Ge 1.563 -2.555 2.885", "F 2.633 -1.021 2.711", "F 1.787 -3.000 1.067", "Ge -0.213 0.554 -2.993", "O -1.376 -1.111 0.379", "O -2.252 -0.041 0.725", "C -1.689 1.193 0.607", "C -2.718 2.251 0.852", "O -0.525 1.368 0.327", "O 0.034 -0.964 -1.898", "O 2.263 0.780 0.700", "O 2.268 -1.316 -0.966", "H -1.666 0.938 -2.718", "H 0.054 -0.007 -4.389", "H 0.826 1.567 -2.513", "H 2.373 -0.485 -0.419", "H -2.268 3.050 1.458", "H -2.999 2.673 -0.127", "H -3.615 1.850 1.340", "H -0.539 -0.959 -1.083", "H 1.060 -1.139 -1.519", "H 1.306 0.967 0.652", "H 2.374 0.222 1.500", "H 2.143 -2.017 -0.283", "H -0.826 -1.263 1.209"], "held point 1": ["F 1.336 2.991 2.054", "Ge 2.870 1.933 2.442", "F 1.882 0.349 2.135", "F 3.423 1.962 0.644", "Ge -1.582 1.187 0.343", "O 2.293 -1.256 0.115", "O 1.097 -2.038 0.078", "C 0.346 -1.795 -1.020", "C -0.851 -2.693 -1.053", "O 0.630 -0.960 -1.854", "O -0.147 2.397 0.041", "O -3.993 -1.289 0.475", "O 1.711 1.553 -1.400", "H -0.945 -0.023 1.022", "H -2.509 2.014 1.229", "H -2.066 0.952 -1.084", "H 2.434 1.610 -0.736", "H -0.931 -3.310 -0.150", "H -0.773 -3.337 -1.942", "H -1.746 -2.063 -1.164", "H 0.601 2.043 -0.623", "H 0.358 2.666 0.865", "H -3.166 -1.744 0.697", "H -3.906 -1.104 -0.473", "H 1.523 0.595 -1.520", "H 2.111 -0.642 0.880"], "intermediate 3": ["F 1.075 2.907 2.120", "Ge 2.649 1.948 2.565", "F 1.785 0.305 2.190", "F 3.286 2.039 0.798", "Ge -1.721 0.988 0.155", "O 2.295 -1.304 0.199", "O 1.096 -2.078 0.114", "C 0.421 -1.871 -1.040", "C -0.766 -2.780 -1.124", "O 0.764 -1.066 -1.881", "O -0.273 2.356 -0.051", "O -3.500 -0.546 0.291", "O 1.767 1.511 -1.393", "H -0.908 -0.053 0.911", "H -2.651 1.899 0.945", "H -1.925 0.822 -1.343", "H 2.416 1.602 -0.662", "H -0.513 -3.605 -1.810", "H -1.607 -2.219 -1.553", "H -1.034 -3.196 -0.145", "H 0.495 2.033 -0.644", "H 0.168 2.605 0.806", "H -3.740 -0.761 1.208", "H -3.267 -1.400 -0.112", "H 1.608 0.549 -1.494", "H 2.080 -0.683 0.950"], "saddle 3": ["F -0.098 4.251 -2.374", "Ge 0.429 2.563 -1.833", "F 2.110 2.724 -2.555", "F 0.995 3.190 -0.148", "Ge -0.957 0.569 1.809", "O 0.533 0.243 -1.585", "O 0.866 -1.370 -1.404", "C 1.781 -1.593 -0.494", "C 2.199 -3.043 -0.454", "O 2.274 -0.742 0.245", "O -2.095 -0.255 -1.549", "O -3.155 -0.056 2.176", "O 0.958 1.167 1.496", "H -0.700 -0.860 1.353", "H -0.944 0.881 3.299", "H -1.574 1.574 0.848", "H 1.469 0.483 0.972", "H 2.177 -3.383 0.592", "H 3.239 -3.100 -0.815", "H 1.561 -3.679 -1.078", "H -2.532 0.497 -1.118", "H -2.240 -0.997 -0.939", "H -3.588 -0.382 1.369", "H -3.246 -0.779 2.820", "H 1.002 1.999 0.953", "H -0.465 0.095 -1.586"], "the products' complex": ["F -2.188 -1.473 -1.149", "Ge -1.668 -0.182 0.007", "F -3.061 0.888 -0.411", "F -2.565 -0.943 1.371", "Ge 0.018 -3.118 0.252", "O -0.672 0.646 -1.463", "O 0.362 2.423 0.028", "C -0.194 2.135 1.105", "C 0.045 2.930 2.356", "O -1.014 1.135 1.247", "O -0.119 -1.257 0.450", "O 2.161 -0.129 -0.061", "O 1.215 -0.820 -2.605", "H -1.289 -3.640 0.841", "H 0.191 -3.380 -1.246", "H 1.265 -3.434 1.080", "H -0.157 1.424 -1.057", "H 0.747 3.751 2.169", "H 0.441 2.263 3.137", "H -0.914 3.328 2.720", "H -0.006 0.056 -1.929", "H 0.776 -0.785 0.317", "H 2.017 0.829 0.013", "H 2.097 -0.310 -1.023", "H 1.024 -1.772 -2.649", "H 1.486 -0.564 -3.501"], "saddle 4": ["F -3.263 -1.940 -1.950", "Ge -2.219 -0.537 -1.353", "F -3.506 0.721 -1.713", "F -2.798 -0.754 0.434", "Ge 0.153 -3.654 0.290", "O -0.528 1.030 -1.024", "O 0.431 2.351 -0.749", "C 0.578 2.643 0.520", "C 1.323 3.940 0.719", "O 0.161 1.975 1.465", "O 0.850 -2.001 0.722", "O 1.577 -0.578 -1.511", "O -0.680 -0.431 1.879", "H -0.763 -3.453 -0.924", "H 1.353 -4.560 -0.015", "H -0.601 -4.051 1.562", "H 0.235 0.422 -1.259", "H 1.756 4.319 -0.214", "H 2.108 3.779 1.472", "H 0.606 4.676 1.116", "H -0.008 -1.111 1.396", "H 1.185 -1.524 -0.076", "H 1.540 -1.078 -2.343", "H 2.440 -0.134 -1.515", "H -1.560 -0.555 1.424", "H -0.371 0.507 1.647"]}, "notes_on_the_results": {"doubts": ["The structures' own method gives a barrier 34 kJ/mol lower, so ωB97M-V's own saddle may lie elsewhere."]}, "run_times": ["search by a learned potential (OrbMol-v2) plus a model of solvation, 3 runs (26 atoms): 313 to 507 s each on 32 vCPUs (AMD EPYC, Intel Xeon).", "convergence of saddles, with the descents to their ends, by B3LYP-D4 in C-PCM water, in PySCF, 16 runs (26 atoms): 83 to 4,232 s each on 8 vCPUs (AMD EPYC, Intel Xeon).", "relaxation of the lowest candidates by B3LYP-D4 in C-PCM water, in PySCF, 6 runs (26 atoms): 42 to 1,087 s each on 8 vCPUs (AMD EPYC, Intel Xeon).", "vibrations by B3LYP-D4 in C-PCM water, in PySCF, 10 runs (26 atoms): 448 to 683 s each on 32 vCPUs (AMD EPYC).", "def2-TZVPD single points in PySCF, in four functionals in SMD water, and in ωB97M-V also in C-PCM and a vacuum, 14 runs (26 atoms): 629 to 1,390 s each on 8 vCPUs (AMD EPYC, Intel Xeon).", "search by a learned potential (OrbMol-v2) plus a model of solvation, 4 runs (8 to 9 atoms): 22 to 279 s each on 4 vCPUs (AMD EPYC).", "relaxation of the lowest candidates by B3LYP-D4 in C-PCM water, in PySCF, 5 runs (8 to 18 atoms): 30 to 455 s each on 4 vCPUs (AMD EPYC).", "vibrations by B3LYP-D4 in C-PCM water, in PySCF, 4 runs (8 to 9 atoms): 50 to 206 s each on 4 vCPUs (AMD EPYC).", "search by a learned potential (OrbMol-v2) plus a model of solvation, 2 runs (18 atoms): 284 to 634 s each on 16 vCPUs (AMD EPYC).", "vibrations by B3LYP-D4 in C-PCM water, in PySCF (18 atoms): 214 s on 16 vCPUs (AMD EPYC).", "def2-TZVPD single points in PySCF, in four functionals in SMD water, and in ωB97M-V also in C-PCM and a vacuum, 5 runs (8 to 18 atoms): 44 to 325 s each on 4 vCPUs (AMD EPYC)."]}